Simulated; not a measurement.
{"subject": "Segregation of P in place of Al to the (211) twin boundary of CuAl2 (θ phase)", "series": ["Guests in place of Al at the (211) twin boundary of CuAl2 (θ phase), in which the guest changes", "P in place of Al at the grain boundaries of CuAl2 (θ phase), in which the boundary changes"], "method": "Plane-wave PAW r²SCAN, at a cutoff of 450 eV, with no spin–orbit coupling, zero-point energy or entropy. The periodic cell has 144 sites and one guest for every 0.74 nm² of the boundary, 8.4 Å from its images. Its size is fixed, and its second boundary, whose atoms are held, is 14.1 Å away. The learned potential PET-MAD proposed forms at the boundary from 71 starts. r²SCAN relaxed 9 of those forms, mostly the likeliest to be lowest. The perfect crystal, in a cell of 96 sites, was searched likewise. Throughout, the perfect crystal included, the guest replaces one Al atom. It may prefer another sort of site, which isn't compared here. A guest beside a vacancy wasn't tried, and a large one may lie lower there. Relaxations ran to 0.015 eV/Å, looser than the program's default, on 5 k-points with a Gaussian smearing of 0.25 eV. Each energy is a single point on 27 k-points, at a smearing of 0.15 eV, with a search for lower electronic states, extrapolated to no smearing. In those the program solves a few k-points and interpolates to the rest, which isn't its default, and the search's trials take a coarser mesh. The other cells' meshes are about as dense. The other methods are such single points on r²SCAN's lowest structures, scaled to their own volume of CuAl2: PBEsol (360 eV, lengths × 1.0011) and RPBE (360 eV, lengths × 1.0199). Neighbours are an element's atoms up to 1.25 times as far as its nearest. A Bader charge is left out where the program warned that the basins are ill-defined. A segregation energy is a form's energy less that of the guest's lowest form in the perfect crystal, so a negative one means that the boundary binds it. Whether the guest would dissolve or precipitate isn't tested.", "known_errors": "In our tests on 6 cases in conducting compounds, twice the area moved the lowest segregation energy by 0.03 eV on average (3% of the mean size, and at most 0.05 eV), and the change in the work of separation by 0.02 eV on average (2% of the mean size, and at most 0.03 eV). Harder searches on other potentials found a form over 0.05 eV lower, in the bulk or at the boundary, in 1 of 20 random cases, and on the faces in 1 of 20. The wider cells were of NiAl, RuAl and TiN, the searches were in those, ZrN and TaN, and neither had a silicide or an antisite.", "lab_check": "Too few measurements could be compared to pass or fail our segregation energies in conducting compounds. Against the only one, a loosely measured free energy in NiAl, r²SCAN bound the guest too strongly, by 438% of the measured size.", "clean_boundary": {"method": "r²SCAN", "crystal": "θ phase", "disorientation_deg": 68.16, "energy_J_m2": 0.283, "excess_volume_A": -0.0, "work_of_separation_J_m2": 2.2, "roomiest_hole_radius_A": 2.11, "roomiest_hole_radius_in_the_bulk_A": 1.85, "repeat_in_coincidence_cells": 1, "found_by": "A search of 873 trials on interatomic potentials, ranked by the learned PET-MAD, varied the grains' slide, the boundary's number of atoms and its repeat, at the crystal's composition. r²SCAN relaxed the lowest candidates, and this is the lowest of those that ended soundly, or the simplest that ties with it."}, "in_the_perfect_crystal": [{"form": "in place of Al", "r²SCAN": {"site_without_the_guest": {"neighbours": "4 Cu at a mean 2.56 Å and 11 Al at a mean 3.04 Å", "Voronoi_volume_A3": 15.6}, "guest_off_that_site_A": 0.88, "guest_to_neighbours_A": {"Cu": [2.38, 2.38], "Al": [2.44, 2.47, 2.47, 2.66]}, "guest_Voronoi_volume_A3": 15.4, "largest_move_of_the_host_A": 0.17, "guest_Bader_charge_e": -1.75}}], "at_the_boundary": [{"form": "in place of Al, 1.9 Å from the plane", "such_places_per_nm2": 2.71, "r²SCAN": {"site_without_the_guest": {"neighbours": "3 Cu at a mean 2.50 Å and 10 Al at a mean 3.01 Å", "Voronoi_volume_A3": 16.0}, "guest_off_that_site_A": 1.07, "guest_to_neighbours_A": {"Cu": [2.29, 2.31], "Al": [2.41, 2.44, 2.45, 2.77]}, "guest_Voronoi_volume_A3": 15.5, "largest_move_of_the_host_A": 0.2, "segregation_energy_eV": -0.34}}, {"form": "in place of Al, 1.5 Å from the plane", "such_places_per_nm2": 2.71, "r²SCAN": {"site_without_the_guest": {"neighbours": "4 Cu at a mean 2.63 Å and 10 Al at a mean 2.96 Å", "Voronoi_volume_A3": 15.4}, "guest_off_that_site_A": 0.44, "guest_to_neighbours_A": {"Cu": [2.34, 2.41, 2.53], "Al": [2.53, 2.6, 2.7, 2.73, 2.96, 3.08]}, "guest_Voronoi_volume_A3": 14.8, "largest_move_of_the_host_A": 0.26, "guest_Bader_charge_e": -1.48, "segregation_energy_eV": -0.12}}, {"form": "in place of Al, 1.0 Å from the plane (the tightest site)", "such_places_per_nm2": 2.71, "r²SCAN": {"site_without_the_guest": {"neighbours": "3 Cu at a mean 2.49 Å and 10 Al at a mean 2.94 Å", "Voronoi_volume_A3": 15.2}, "guest_to_neighbours_A": {"Cu": [2.37, 2.48, 2.57], "Al": [2.52, 2.6, 2.6, 2.88, 2.92, 3.15]}, "guest_Voronoi_volume_A3": 14.9, "largest_move_of_the_host_A": 0.19, "guest_Bader_charge_e": -1.52, "segregation_energy_eV": -0.12}}, {"form": "in place of Al, 1.0 Å from the plane", "such_places_per_nm2": 2.71, "r²SCAN": {"site_without_the_guest": {"neighbours": "4 Cu at a mean 2.59 Å and 9 Al at a mean 2.95 Å", "Voronoi_volume_A3": 15.4}, "guest_off_that_site_A": 0.95, "guest_to_neighbours_A": {"Cu": [2.39], "Al": [2.46, 2.47, 2.53, 2.58, 2.66, 2.91]}, "guest_Voronoi_volume_A3": 15.6, "largest_move_of_the_host_A": 0.31, "guest_Bader_charge_e": -2.06, "segregation_energy_eV": -0.1}}, {"form": "in place of Al, 3.0 Å from the plane", "such_places_per_nm2": 2.71, "r²SCAN": {"site_without_the_guest": {"neighbours": "4 Cu at a mean 2.54 Å and 11 Al at a mean 3.04 Å", "Voronoi_volume_A3": 15.5}, "guest_to_neighbours_A": {"Cu": [2.4, 2.45, 2.5, 2.52], "Al": [2.45, 2.96, 3.0, 3.0]}, "guest_Voronoi_volume_A3": 15.0, "largest_move_of_the_host_A": 0.15, "guest_Bader_charge_e": -1.04, "segregation_energy_eV": 0.03}}, {"form": "in place of Al, 1.7 Å from the plane", "such_places_per_nm2": 2.71, "r²SCAN": {"site_without_the_guest": {"neighbours": "4 Cu at a mean 2.55 Å and 10 Al at a mean 3.01 Å", "Voronoi_volume_A3": 15.6}, "guest_to_neighbours_A": {"Cu": [2.39, 2.43, 2.51, 2.95], "Al": [2.49, 2.68, 2.78, 2.85, 3.06]}, "guest_Voronoi_volume_A3": 15.3, "largest_move_of_the_host_A": 0.31, "guest_Bader_charge_e": -1.26, "segregation_energy_eV": 0.04}}, {"form": "in place of Al, 1.4 Å from the plane (the roomiest site)", "such_places_per_nm2": 2.71, "r²SCAN": {"site_without_the_guest": {"neighbours": "3 Cu at a mean 2.57 Å and 10 Al at a mean 3.00 Å", "Voronoi_volume_A3": 16.5}, "guest_to_neighbours_A": {"Cu": [2.43, 2.47, 2.57], "Al": [2.52, 2.7, 2.94, 2.95, 3.07, 3.12, 3.12]}, "guest_Voronoi_volume_A3": 16.1, "largest_move_of_the_host_A": 0.25, "guest_Bader_charge_e": -1.2, "segregation_energy_eV": 0.16}}], "lowest_form": {"segregation_energy_eV": {"r²SCAN": -0.34, "PBEsol": -0.3, "RPBE": -0.29}, "agreement": "The methods agree on the sign. In r²SCAN, PBEsol and RPBE the boundary binds the guest. They span 0.05 eV, or 15% of the largest."}, "cohesion": {"method": "The cell is parted at the weakest cut that was found for the clean boundary (others may be as weak) by 13 Å of vacuum, with a dipole correction, and relaxed. The change in the work of separation is the guest's energy on the faces less that in its lowest form at the boundary (Rice and Wang's measure), so a positive one strengthens it and a negative one embrittles it. This is ideal brittle parting, with no plasticity, and it matters only as far as the guest gathers there. r²SCAN relaxed 7 of the potential's forms on the faces.", "lab_check": "Too few measurements could be compared to pass or fail our changes to cohesion in conducting compounds. r²SCAN had the right sign for 0 of 2 guests that mechanical tests find to strengthen NiAl's boundaries, or for 2 of 2 with the guest left where the cut finds it. No other compound was checked.", "doubts": ["Some of these results are doubtful; see the notes after them."], "with_the_guest_in_its_lowest_form_on_or_just_under_either_face": {"form": "0.5 Å beyond the outermost plane of a face that ends in Al and Cu, with one Al site left empty 3.2 Å away", "r²SCAN": {"site_without_the_guest": {"neighbours": "2 Cu at a mean 2.51 Å and 6 Al at a mean 2.84 Å"}, "guest_off_that_site_A": 3.22, "guest_to_neighbours_A": {"Al": [2.34, 2.35, 2.36], "Cu": [2.67, 2.84]}, "largest_move_of_the_host_A": 0.38, "guest_Bader_charge_e": -1.79, "change_in_work_function_eV": 0.22, "segregation_energy_eV": -1.1}, "change_in_work_of_separation_eV_per_guest": {"r²SCAN": -0.76, "PBEsol": -0.53, "RPBE": -0.78}, "at_this_coverage": {"r²SCAN": {"J_m2": -0.16, "percent_of_the_clean_work": -7.5}}, "agreement": "The methods agree on the sign. In r²SCAN, PBEsol and RPBE it lowers the work of this parting, which may not be the easiest. They span 0.25 eV, or 32% of the largest."}, "with_the_guest_left_where_that_cut_finds_it": {"form": "in place of Al, 0.3 Å beneath the outermost plane of a face that ends in Al and Cu, though open to the vacuum", "r²SCAN": {"site_without_the_guest": {"neighbours": "3 Cu at a mean 2.54 Å and 8 Al at a mean 3.02 Å"}, "guest_to_neighbours_A": {"Cu": [2.36, 2.41, 2.42], "Al": [2.5, 2.68]}, "largest_move_of_the_host_A": 0.43, "guest_Bader_charge_e": -1.1, "change_in_work_function_eV": 0.01, "segregation_energy_eV": -0.58}, "change_in_work_of_separation_eV_per_guest": {"r²SCAN": -0.25, "PBEsol": -0.32, "RPBE": -0.25}, "at_this_coverage": {"r²SCAN": {"J_m2": -0.05, "percent_of_the_clean_work": -2.5}}, "agreement": "The methods agree on the sign. In r²SCAN, PBEsol and RPBE it lowers the work of this parting, which may not be the easiest. They span 0.07 eV, or 22% of the largest."}, "notes_on_the_results": {"doubts": ["A form on the faces that relaxed about 0.1 eV lower isn't counted, since in it the guest or a host's atom moved to the other element's site."]}}, "structure": {"about": "The lowest form at the boundary, relaxed in r²SCAN, in Å, from the guest outwards. The boundary is normal to z.", "cell": [[6.84, -4.802, 0.0], [1.689, 9.603, 0.0], [0.0, 0.0, 28.107]], "atoms": "P 0.00 0.00 0.00; Cu -0.27 -1.79 1.39; Cu 1.94 1.24 0.21; Al -1.79 0.64 -1.48; Al 1.38 0.13 -2.01; Al -0.23 -2.12 -1.20; Al 2.26 -1.33 0.90; Al 0.59 2.89 -1.12; Al -1.59 -0.28 2.86; Al -2.66 -1.87 0.55; Cu 0.56 3.00 1.46; Al -1.75 3.01 0.55; Cu -0.23 1.65 -3.25; Al -3.40 0.82 1.20; Al 1.34 -0.64 3.41; Cu -2.58 -1.71 -2.07; Cu 3.60 -0.24 -0.90; Cu 1.24 -3.54 0.18; Cu 2.24 1.70 2.64; Al -0.09 1.84 3.61; Cu -1.72 3.09 -2.04; Al 2.76 -2.57 -1.58; Al -1.09 -0.66 -3.90; Cu 1.40 -3.07 2.62; Al -1.02 -4.19 0.85; Al 3.59 2.19 -1.60; Al 1.27 -2.29 -3.82; Cu 1.28 0.20 -4.46; Cu -1.09 -3.14 -3.29; Al -0.96 -2.92 3.57; Al 2.11 2.52 -3.82; Al 3.68 -0.17 -3.49; Al 0.44 -4.70 -1.91; Al -3.07 2.52 3.23; Al -2.58 1.97 -4.21; Cu 3.77 0.20 3.74; Al -0.76 4.48 2.93; Al -3.97 -2.23 3.19; Al -0.15 -0.49 5.58; Al -0.23 4.12 -3.88; Al -0.88 5.43 -1.42; Cu -2.47 -1.35 4.94; Cu 2.76 -5.10 -0.89; Al 2.25 1.70 5.19; Al -0.22 1.75 -5.81; Al -3.43 -2.81 -4.22; Al 1.39 -3.10 5.16; Al -2.45 1.12 5.61; Al 1.21 -6.10 0.78; Cu -1.62 3.45 4.98; Al -2.60 5.63 1.21; Cu 2.78 -1.27 -5.60; Cu 0.43 -4.60 -4.43; Al 0.48 -5.46 3.36; Cu -0.10 1.98 6.15; Cu 2.89 -4.60 3.74; Al -2.56 -0.41 -6.11; Al 0.43 -0.93 -6.56; Al 2.77 -4.96 -3.47; Al -1.06 -3.05 -5.82; Al 2.90 -0.97 5.91; Cu -0.95 -2.83 6.13; Al 2.78 1.21 -6.24; Al 0.71 4.30 5.56; Al 1.94 -3.59 -6.24; Cu 1.41 0.52 7.32; Cu -2.57 2.06 -6.77; Al 1.27 3.87 -6.55; Al -1.71 4.39 -6.11; Al -2.45 -1.30 7.50; Cu -1.06 0.61 -7.93; Cu -3.42 -2.74 -6.76; Al 0.55 -1.82 7.95; Al -1.61 5.94 5.61; Al -0.95 0.82 8.25; Al -1.60 3.51 7.52; Cu 0.56 -4.28 7.30; Cu 1.93 -6.07 -5.61; Al 2.06 -5.77 5.90; Al 1.39 2.99 7.95; Al 1.29 1.47 -8.46; Al 2.78 -1.23 -8.15; Al 3.74 1.36 7.84; Al -1.86 -1.72 -8.49; Cu 2.90 -0.97 8.47; Al 2.90 -3.44 7.83; Al -1.01 3.08 -8.49; Al 0.45 -3.33 -8.45; Cu 0.47 -0.84 -9.11; Al -1.79 -3.97 8.25; Al -3.41 0.91 -8.91; Cu -0.22 5.41 -7.92; Al 1.41 0.57 9.87; Cu 1.31 3.96 -9.11; Cu -2.45 2.36 9.64; Al 1.93 -6.03 -8.16; Al -0.94 -1.60 10.19; Cu 2.05 -5.77 8.46; Cu -3.29 -2.44 9.63; Al -1.06 0.75 -10.46; Al -0.10 3.21 10.19; Al 0.56 -4.23 9.86; Al -3.28 0.03 10.25; Cu 1.93 -2.38 -10.34; Cu -0.94 0.87 10.80; Al -2.56 5.72 -8.90; Cu 2.77 2.42 -10.34; Al 2.05 -2.10 10.60; Al 1.97 0.05 -10.85; Al -3.32 -1.50 -10.67; Al -0.40 -1.88 -11.14; Al 2.89 2.71 10.59; Al -1.90 -4.05 -10.46; Al -2.48 3.30 -10.67; Al 0.44 2.92 -11.14; Al -2.43 4.83 10.25; Cu -1.78 -3.93 10.80; Al 1.12 -4.75 -10.85; Cu -3.39 0.95 -11.45; Cu 0.55 -0.57 12.01; Al -2.44 2.39 12.17; Cu -1.77 -0.42 -12.62; Al 2.88 0.29 12.44; Cu 1.39 4.23 12.01; Al 0.52 1.90 12.66; Al -3.29 -2.41 12.17; Al -0.33 -2.90 12.65; Al -1.78 -0.31 12.92; Cu -2.55 5.75 -11.45; Al 2.16 1.70 -12.88; Al 1.32 -3.11 -12.88; Al -1.04 1.95 -13.18; Cu -0.93 4.38 -12.62; Al 2.04 -4.51 12.44; Cu 2.05 -2.03 13.15; Al 0.57 -0.46 -13.52; Al -1.88 -2.85 -13.18; Al -0.94 4.49 12.92; Al 3.54 -1.04 -13.24; Cu 2.89 2.77 13.15; Al 1.41 4.35 -13.52; Cu -3.27 1.21 -13.90; Al 2.69 -5.84 -13.24; Cu -2.43 6.02 -13.90"}, "run_times": ["relaxations with the learned potential PET-MAD, which propose the guest's sites, 3 runs (96 to 144 atoms): 62 to 298 s each on 16 vCPUs (AMD EPYC, AMD EPYC 9755, Intel Xeon).", "r²SCAN relaxation, 22 runs (96 to 144 atoms): 84 to 482 s each on 8 vCPUs (AMD EPYC, Intel Xeon).", "r²SCAN single point, with a search for lower electronic states, in the DFT code, 2 runs (96 atoms): 353 to 375 s each on 8 vCPUs (AMD EPYC).", "PBEsol stresses of the perfect crystal, for its lattice, in the DFT code (6 atoms): 51 s on 16 vCPUs (AMD EPYC).", "PBEsol single point, with a search for lower electronic states, in the DFT code, 2 runs (96 atoms): 158 to 202 s each on 8 vCPUs (AMD EPYC, Intel Xeon).", "RPBE stresses of the perfect crystal, for its lattice, in the DFT code (6 atoms): 49 s on 16 vCPUs (AMD EPYC).", "RPBE single point, with a search for lower electronic states, in the DFT code, 2 runs (96 atoms): 138 to 186 s each on 8 vCPUs (AMD EPYC, Intel Xeon).", "r²SCAN single point, with a search for lower electronic states, in the DFT code, 2 runs (144 atoms): 36 to 48 s each on one H100.", "r²SCAN single point, with a search for lower electronic states, in the DFT code, 7 runs (144 atoms): 392 to 641 s each on 16 vCPUs (AMD EPYC, Intel Xeon).", "PBEsol single point, with a search for lower electronic states, in the DFT code, 3 runs (144 atoms): 15 to 20 s each on one H200.", "RPBE single point, with a search for lower electronic states, in the DFT code, 3 runs (144 atoms): 16 to 25 s each on one H200.", "r²SCAN single point, with a search for lower electronic states, in the DFT code, 2 runs (144 atoms): 43 to 44 s each on one H200.", "r²SCAN relaxation, 5 runs (144 atoms): 10 to 23 s each on one H100.", "PBEsol single point, with a search for lower electronic states, in the DFT code, 2 runs (144 atoms): 22 s each on one H100.", "RPBE single point, with a search for lower electronic states, in the DFT code, 2 runs (144 atoms): 22 to 27 s each on one H100."]}